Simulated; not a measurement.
{"formula": "NaNpO2(OH)2", "space_group": "P2_12_12_1", "property": "band gap", "method": {"name": "HSE06, without phonons or spin–orbit coupling", "program": "dft", "known_error": "We have no test on such magnets, and in our tests on four magnetic dioxides of actinides HSE06 missed the measured gap by 0.3 eV on average."}, "notes": ["The least direct gap is taken within one spin.", "Spin–orbit coupling, which is left out, splits a partly filled f shell, and may change this gap markedly.", "Coordinates of k are in the reciprocal axes of the conventional cell.", "The remaining notes are on the crystal's structure and ground state.", "A partly filled 5f shell has several states in r²SCAN, and a calculation can end in one that is up to 0.1 eV per atom above the lowest, with another gap and another ranking of the magnetic orders.", "The ground state's moments on neptunium are the spins alone, without the orbital moments that spin–orbit coupling brings. The real moments on neptunium, and their order, may be quite different, or they may vanish.", "r²SCAN puts the filled 5f levels of neptunium too high and the empty ones too low, so the real gap may be much wider than r²SCAN's, as it was by 1.5 to 2 eV in our tests of three dioxides.", "r²SCAN can choose the wrong magnetic order, or give one to a crystal that really has none."], "caution": "The crystal's structure or ground state is in some doubt; see the notes after the results.", "values": {"band_gap_eV": 3.93, "gap_type": "indirect", "valence_top_at": "zone-boundary point k = (0, 0.5, 0)", "conduction_bottom_at": "Γ", "least_direct_gap_eV": 3.97, "least_direct_gap_at": "Γ", "band_gap_with_spin_orbit_eV": null}, "structure": {"cell": {"a": 6.079, "b": 7.58, "c": 7.794}, "sites": [["Na", "4a", 0.0422, 0.0616, 0.1747], ["Np", "4a", 0.0282, 0.2355, 0.6816], ["O", "4a", 0.0488, 0.9321, 0.5871], ["O", "4a", 0.1133, 0.5372, 0.6032], ["O", "4a", 0.1925, 0.798, 0.278], ["O", "4a", 0.26, 0.7706, 0.904], ["H", "4a", 0.1135, 0.8883, 0.481], ["H", "4a", 0.2566, 0.5583, 0.5516]], "relaxed_in": "r²SCAN", "starting_structure": "a measured one from the Crystallography Open Database"}, "ground_state": {"method": "r²SCAN", "program": "dft", "energy_above_hull_meV_per_atom": 0, "band_gap_eV": 1.78, "band_gap_with_spin_orbit_eV": 1.63, "magnetic_order": "ferromagnetic", "kind_of_order_is_decided_in_this_method": false}, "notes_on_the_results": {"notes": ["Both edges belong to the majority spin.", "HSE06 with spin–orbit coupling isn't set up here for magnets. The change that the coupling makes in r²SCAN would leave a gap of 3.78 eV, but what it does to this partly filled shell there needn't hold in HSE06.", "The remaining notes are on the crystal's structure and ground state.", "The magnetic order is undecided, since the lowest states are too close to rank with confidence.", "The gap depends on the order: in r²SCAN and on the same k-points, another state, with opposed spins and no net moment, has a gap that is 0.13 eV wider."]}, "run_times": {"this_property": ["HSE06 single point with band energies, 2 runs (32 atoms, 36 k-points, bands at 7 k-points, spin-polarised): 19 to 20 min each on 16 vCPUs (AMD EPYC).", "PBEsol+U single point, 2 runs (32 atoms, 8 k-points, spin-polarised): 23 to 54 s each on 4 vCPUs (AMD EPYC).", "PBEsol+U search for the lowest filling of the orbitals (32 atoms, 8 k-points, spin-polarised, light settings): 1.9 min on 4 vCPUs (AMD EPYC).", "Together these used 11 vCPU-hours."]}}